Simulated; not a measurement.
{"formula": "WO2F", "space_group": "C2/c", "property": "refractive index and optical absorption", "method": {"name": "r²SCAN+U by independent particles, moved to HSE06's gap, without excitons, local fields, phonons or spin–orbit coupling", "program": "dft", "known_error": "We have no test on magnets, and in our tests on 54 other crystals with direct gaps over 1.2 eV, it missed the refractive index measured below the gap by 3% on average."}, "notes": ["Those differ slightly, which adds to the error of any difference between the runs, and can by itself fail a check.", "In a magnet one shift for all transitions is crude, and those within an ion's own shell, which colour many such crystals, are missing. If p, d or f levels of W form a band edge, spin–orbit coupling mixes them, which can brighten a weak or forbidden transition, though not one that parity forbids, and can shrink the spread between polarisations.", "Spin–orbit coupling, which is left out, may change the gap and this spectrum.", "The onsets share the error of HSE06's gap. In our one test on a magnet of a 4d or 5d metal HSE06's gap was about 2 eV wider than the measured one, and in 44 magnetic insulators of 3d metals it missed by 0.7 eV on average.", "The remaining notes are on the crystal's structure and ground state.", "The gap in r²SCAN+U may be too narrow, but a U on Mo or W can also open a gap in a crystal that is really a metal.", "The magnetic orders were compared without spin–orbit coupling, which is strong on W, and can change which is lowest.", "r²SCAN+U can choose the wrong magnetic order, or give one to a crystal that really has none.", "A U can give moments to a compound with one d electron that really has none, as it does the metal SrVO₃, and VO₂, whose ions really pair."], "caution": "The crystal's structure or ground state is in some doubt; see the notes after the results.", "values": {"refractive_index_at_long_wavelengths": 2.56, "electronic_permittivity": 6.87, "refractive_index_at_589_nm": 1.95, "refractive_index_at_589_nm_by_polarisation": {"along c": 1.96, "along b": 1.96, "perpendicular to the bc plane": 1.92}, "birefringence_at_long_wavelengths": 1.186, "birefringence_at_589_nm": 0.045, "abbe_number": null, "onset_of_direct_absorption_at_1_per_μm_eV": 1.68, "onset_above_band_gap_eV": 1.51, "onset_of_direct_absorption_at_10_per_μm_eV": 1.71, "direct_absorption_at_589_nm_per_μm": 35, "efficiency_of_an_ideal_solar_cell_0.5_μm_thick_by_direct_absorption_percent": 0.1}, "structure": {"cell": {"a": 9.743, "b": 5.394, "c": 5.4, "beta": 123.5}, "sites": [["W", "4c", 0.25, 0.25, 0], ["O", "8f", 0.2427, 0.0094, 0.7514], ["F", "4e", 0, 0.7282, 0.25]], "relaxed_in": "r²SCAN+U (U = 3 eV on W)", "starting_structure": "a calculated one from the Materials Project"}, "ground_state": {"method": "r²SCAN+U", "program": "dft", "energy_above_hull_meV_per_atom": 60, "magnetic_order": "antiferromagnetic"}, "notes_on_the_results": {"notes": ["Every transition is moved down by 0.26 eV, which makes the least direct gap 1.35 eV, as in HSE06. The band gap in HSE06 is 0.17 eV, and without phonons nothing is absorbed between the two.", "The transition across r²SCAN+U's least direct gap is forbidden or nearly so: its Kane energy 2|p|²/m is under 0.01 eV. The first transition at that point whose mean Kane energy is 1 eV or more lies 2.01 eV higher.", "Direct absorption that is under 1 per μm, but can still matter in a thick piece, begins at the least direct gap of 1.35 eV.", "Some polarisation reaches 1 per μm at 1.68 eV, and at 2.63 eV all of them do, a spread of 0.95 eV. The first polarisation lies along c and the last perpendicular to the bc plane, 89° apart.", "Up to 8 eV, the mean ε₂, smoothed, has peaks of 17 at 1.8 eV, 3.9 at 2.8 eV and 4.6 at 5.6 eV.", "Light of 589 nm lies above the direct gap, so the index there is the real part of a complex one, which we haven't tested and which can change fast with the wavelength. The mean index doesn't rise from 656 nm to 486, where it is 2.60 and 1.94, so it has no Abbe number.", "The mean indices, the absorption, its onsets and the efficiency are from n and k averaged over the three principal polarisations, whose permittivities are the eigenvalues of the complex tensor. The electronic permittivity is the mean of those eigenvalues in the static limit, and so needn't be the mean index squared. At 589 nm the three polarisations have indices of 1.92, 1.96 and 1.96, and coefficients 4πk/λ of 0.11, 52 and 52 per μm. The onsets that are given for single polarisations are for linear ones, which needn't be these. Where the polarisations differ much, a real film or powder can be far from their mean, depending on its grains' size and orientation. Strong transitions at lower photon energies push at least one polarisation's ε₁ near or below zero there. Local fields and those transitions' lifetimes would move and weaken that resonance, so the values at this wavelength are only rough.", "Sunlight (AM1.5G) offers 69.0 mA/cm² above the band gap of 0.17 eV, of which a film 500 nm thick on a mirror, with no reflection at its front, absorbs 24.1 by direct transitions. With only the radiative loss of a perfect absorber with that gap, a film's efficiency would be 0.1%. With so indirect a gap a real film also absorbs with a phonon's help, as silicon does, and could be far more efficient.", "The remaining notes are on the crystal's structure and ground state.", "The crystal lies 60 meV per atom above another structure of this formula, one from the Materials Project in space group Imm2.", "The lowest calculated mixture of competing phases rests on the fitted energy of W, with which that metal's compounds are usually off by 0.1 eV for each of its atoms, and seldom by over 0.3. Alloys and other metal-rich compounds of W are left out in r²SCAN+U, and one of them might lower the mixture."]}, "run_times": {"this_property": ["HSE06 single point with band energies (16 atoms, 32 k-points, bands at 3 k-points, spin-polarised): 36 s on 16 vCPUs (AMD EPYC).", "PBEsol+U single point, 2 runs (16 atoms, 12 k-points, spin-polarised): 5 to 8 s each on 4 vCPUs (AMD EPYC).", "PBEsol+U search for the lowest filling of the orbitals (16 atoms, 12 k-points, spin-polarised, light settings): 12 s on 4 vCPUs (AMD EPYC).", "HSE06 single point with band energies (16 atoms, 32 k-points, bands at 3 k-points, spin-polarised): 2.8 min on 16 vCPUs (AMD EPYC).", "r²SCAN+U single point with independent-particle optics, 2 runs (16 atoms, 150 k-points, spin-polarised): 21 s (1 k-point for the optics, 44 empty bands) and 24 min (71 empty bands) on 16 vCPUs (AMD EPYC).", "Together these used 7.4 vCPU-hours."]}}